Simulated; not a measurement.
{"material": "amorphous SiO₂/largely crystalline HfO₂ with an oxide layer of 50% Ba and 50% Te", "family": "dipole layers between amorphous silica and largely crystalline hafnia", "design": {"dopant": "Te", "codopant": "Ba", "share": 50}, "added_cations_1e14_per_cm2": {"Ba": 3.63, "Te": 3.63}, "method": "Learned potentials made this structure. NEP89 quenched the two films, and PET-MAD relaxed them, and then, with every mass set to 25 u, melted the middle of the stack at 5000 K, held it at 3200 K for 4.5 ps, cooled it to 1400 K in 9 ps and then to 100 K, and relaxed it. r²SCAN at 500 eV (PAW, Γ point, dipole correction) then relaxed it for up to 12 steps, towards 0.12 eV/Å. Atoms tagged 0 stayed where the potentials put them, and those tagged 2 moved as one body. The undoped stacks' and crystalline oxides' values were calculated beforehand in the DFT code, with the same PAW files. A threshold shift is the vacuum step of a blank, which is the same stack with a layer of HfO₂, less this stack's.", "check_against_measurements": "This method missed its check: for six elements, differences between mean shifts were 0.32 V off, where 0.25 was allowed and predicting no change gives 0.44. That supports a large change's direction, and not its size. The other quantities are unchecked. No measured shift was compared for Ba. No measured shift was compared for Te.", "limits": "There is no silicon channel, gate metal or fixed charge, and the layer was put at the interface by hand. The potentials have no explicit long-range electrostatics. PET-MAD's energies favour large dipoles more than r²SCAN's do, so it probably exaggerates differences between layers. The slab's free faces can set its gap. The melt's height is fixed by an assumed volume for each oxide, which the added thickness mostly repeats.", "note": "This is one small glass. Its step scatters from glass to glass by 0.6 to 1.2 V, depending on the layer, so only the mean of many is a prediction. A state's shares are as the DFT code divides it among the atoms, and another division would give other shares.", "zero_of_the_shifts": "The blank only adds HfO₂ to HfO₂, which should shift nothing, yet its vacuum step lies 0.26 ± 0.05 V from that of the stack with no layer, for an unknown cause. So the zero of these shifts is unsure by about that much, and those from the blank were mostly more negative than the measured ones.", "threshold_shift_of_all_cells_V": {"mean": -1.042, "standard_error": 0.08, "cells": 127, "mean_from_the_stack_with_no_layer": -0.766}, "r2SCAN": {"vacuum_step_hafnia_less_silica_eV": 0.523, "slab_gap_eV": 3.083, "highest_filled_state_shares": {"O": 0.93, "Si": 0.0, "Hf": 0.06, "Te": 0.0, "Ba": 0.0}, "lowest_empty_state_shares": {"O": 0.63, "Si": 0.34, "Hf": 0.0, "Te": 0.01, "Ba": 0.03}, "threshold_shift_V": -2.112, "largest_force_left_eV_per_angstrom": 0.165, "dopants": {"Ba": {"effective_coordination_number": 5.16, "oxygen_bond_angstrom": 2.691, "share_of_its_oxygens_on_Si": 0.4, "share_of_its_oxygens_on_Hf": 0.6}, "Te": {"effective_coordination_number": 3.07, "oxygen_bond_angstrom": 1.893, "share_of_its_oxygens_on_Si": 0.08, "share_of_its_oxygens_on_Hf": 0.83}}, "Si_O_Si_bridges": 44, "oxygens_on_one_Si": 8, "O_O_bonds": 0}, "structure_from_the_learned_potentials": {"cell_angstrom": [10.5, 10.5, 30.0], "elements": "O Si O O Si O O O O O O O Si Si O O Si Si O O Si O O O O O O Si Si O Si Si O Si Si Si O Si O O O Si Si O O O O O Si Si O O Si Si O O O O O O Si O O O O Si O O O O Si O O O O Hf O O Hf O O O O O O O Hf O O O O O O Hf O O O O Hf O O O Hf Hf O O Hf Hf O O O O O O O O Hf O Hf O Hf Hf O Hf O Hf O Hf O Hf Hf O Hf O O Hf O Hf Hf O O Hf O Hf O Te O Te Te Ba O O O Te Ba O Ba Ba O O O O O O", "tags": "11101010001001110000010010011111101100010101111100010010000101001011001012222211221111222121212211221211112221111112122212222121211121212221121111111111111111111111", "positions_angstrom": [[2.024, 6.764, 9.164], [1.606, 7.865, 13.08], [1.774, 2.721, 13.002], [10.174, 3.996, 5.286], [5.238, 1.291, 11.624], [6.128, 1.006, 5.764], [5.367, 1.424, 10.03], [4.032, 7.667, 8.387], [0.287, 7.834, 7.602], [8.171, 8.088, 7.951], [4.573, 10.397, 12.164], [9.475, 1.37, 5.677], [5.433, 10.312, 6.658], [2.942, 5.336, 9.285], [9.893, 8.639, 9.934], [9.068, 10.397, 11.741], [9.619, 8.668, 8.351], [2.504, 10.096, 6.919], [2.319, 4.42, 5.664], [2.261, 8.677, 6.117], [0.765, 8.012, 6.057], [6.889, 7.043, 9.993], [1.303, 0.606, 6.546], [10.314, 9.224, 5.446], [0.423, 8.638, 12.286], [5.412, 8.695, 6.34], [7.575, 3.194, 5.588], [1.677, 8.291, 16.129], [4.196, 8.851, 11.946], [3.997, 5.868, 10.51], [6.889, 7.075, 11.622], [8.205, 1.267, 11.492], [10.143, 4.107, 9.866], [4.936, 7.294, 7.083], [3.31, 3.048, 13.328], [2.927, 5.36, 11.684], [6.409, 2.52, 7.89], [6.594, 1.3, 8.951], [6.242, 6.45, 7.53], [2.19, 4.432, 10.483], [8.523, 5.543, 8.51], [9.508, 8.876, 11.501], [10.264, 0.127, 6.331], [7.941, 1.249, 9.839], [1.818, 6.441, 12.289], [3.121, 8.538, 13.166], [3.963, 2.645, 14.714], [7.018, 5.71, 12.368], [9.132, 2.937, 5.994], [0.816, 5.0, 5.918], [6.099, 10.469, 8.141], [3.227, 8.676, 10.667], [6.217, 2.586, 6.265], [9.75, 4.507, 8.383], [1.135, 7.82, 14.624], [9.269, 3.171, 7.598], [0.504, 5.069, 7.516], [4.152, 6.164, 6.206], [0.719, 6.55, 5.354], [5.541, 7.973, 12.035], [3.755, 4.588, 6.437], [3.545, 4.686, 12.988], [2.544, 9.824, 8.512], [3.454, 4.271, 8.001], [8.565, 9.574, 19.375], [7.463, 6.754, 8.523], [4.234, 2.422, 12.088], [6.748, 1.264, 12.236], [3.888, 0.28, 6.517], [4.923, 3.544, 5.938], [2.805, 8.26, 9.179], [9.679, 10.195, 7.793], [9.21, 1.255, 21.043], [2.769, 2.419, 22.694], [0.043, 2.411, 22.889], [4.173, 7.66, 23.184], [2.801, 0.662, 24.645], [8.053, 0.663, 24.646], [9.99, 2.64, 19.804], [1.569, 7.292, 19.923], [0.037, 5.907, 22.893], [8.047, 4.162, 24.66], [1.29, 1.778, 19.728], [2.138, 9.835, 16.251], [3.704, 0.545, 20.956], [9.395, 3.962, 18.146], [9.42, 4.158, 23.185], [2.797, 4.159, 24.655], [0.362, 0.656, 24.704], [3.909, 5.798, 18.923], [2.761, 5.905, 22.697], [9.397, 4.168, 20.986], [8.01, 5.905, 22.699], [8.228, 5.858, 20.459], [8.02, 2.421, 22.699], [0.044, 9.406, 22.885], [6.403, 0.33, 20.741], [4.104, 7.601, 21.07], [1.511, 2.41, 24.277], [8.05, 7.658, 24.65], [1.732, 4.19, 19.898], [5.609, 7.665, 24.714], [6.654, 7.505, 17.445], [7.291, 9.007, 20.742], [10.256, 10.362, 17.806], [9.432, 6.514, 18.789], [4.173, 4.162, 23.184], [6.762, 2.413, 24.281], [5.29, 9.41, 22.892], [4.114, 4.195, 21.114], [3.433, 1.628, 18.359], [6.693, 6.035, 18.93], [6.674, 7.171, 21.096], [6.769, 4.345, 20.764], [7.977, 8.841, 16.888], [0.359, 7.659, 24.709], [5.194, 5.843, 20.509], [5.613, 0.662, 24.707], [9.425, 7.656, 23.181], [5.606, 4.162, 24.713], [8.221, 0.177, 17.622], [4.179, 0.664, 23.18], [2.798, 7.658, 24.652], [6.757, 5.911, 24.285], [5.294, 2.414, 22.892], [7.126, 2.267, 20.782], [5.286, 5.913, 22.898], [2.794, 9.053, 20.579], [2.768, 9.409, 22.696], [10.238, 8.488, 19.067], [1.694, 0.457, 18.14], [5.313, 2.338, 19.738], [1.51, 9.406, 24.277], [5.363, 5.821, 16.523], [8.02, 9.409, 22.697], [3.209, 2.533, 20.297], [0.356, 4.157, 24.711], [9.43, 0.658, 23.179], [6.76, 9.41, 24.279], [9.139, 2.423, 12.001], [5.456, 8.287, 15.805], [1.506, 5.906, 24.281], [3.388, 9.622, 18.748], [5.052, 0.344, 19.082], [1.056, 9.733, 19.885], [4.47, 6.78, 15.231], [9.192, 7.711, 20.988], [10.341, 2.121, 15.396], [9.72, 5.475, 17.064], [4.451, 0.366, 15.44], [7.978, 5.922, 16.543], [8.673, 1.555, 16.169], [9.86, 3.952, 15.273], [2.037, 5.745, 18.884], [0.926, 2.089, 10.694], [6.169, 0.718, 17.443], [9.361, 4.837, 12.468], [6.534, 3.59, 17.423], [0.997, 2.08, 16.883], [8.092, 2.03, 19.004], [8.324, 7.897, 11.981], [2.96, 7.236, 16.332], [0.641, 7.887, 17.281], [6.061, 8.832, 18.948]]}, "structure_after_r2SCAN": {"cell_angstrom": [10.5, 10.5, 30.0], "elements": "O Si O O Si O O O O O O O Si Si O O Si Si O O Si O O O O O O Si Si O Si Si O Si Si Si O Si O O O Si Si O O O O O Si Si O O Si Si O O O O O O Si O O O O Si O O O O Si O O O O Hf O O Hf O O O O O O O Hf O O O O O O Hf O O O O Hf O O O Hf Hf O O Hf Hf O O O O O O O O Hf O Hf O Hf Hf O Hf O Hf O Hf O Hf Hf O Hf O O Hf O Hf Hf O O Hf O Hf O Te O Te Te Ba O O O Te Ba O Ba Ba O O O O O O", "tags": "11101010001001110000010010011111101100010101111100010010000101001011001012222211221111222121212211221211112221111112122212222121211121212221121111111111111111111111", "positions_angstrom": [[2.045, 6.695, 9.117], [1.633, 7.693, 12.971], [1.994, 2.278, 12.778], [10.174, 3.996, 5.286], [5.3, 1.225, 11.626], [6.128, 1.006, 5.764], [5.385, 1.447, 10.035], [4.032, 7.667, 8.387], [0.287, 7.834, 7.602], [8.171, 8.088, 7.951], [4.385, 10.452, 12.08], [9.475, 1.37, 5.677], [5.433, 10.312, 6.658], [2.936, 5.273, 9.291], [9.929, 8.606, 9.918], [9.272, 10.437, 11.667], [9.619, 8.668, 8.351], [2.504, 10.096, 6.919], [2.319, 4.42, 5.664], [2.261, 8.677, 6.117], [0.765, 8.012, 6.057], [6.903, 7.001, 10.007], [1.303, 0.606, 6.546], [10.314, 9.224, 5.446], [0.44, 8.532, 12.273], [5.412, 8.695, 6.34], [7.575, 3.194, 5.588], [2.054, 7.705, 15.852], [4.108, 8.882, 11.872], [3.998, 5.744, 10.526], [6.862, 7.201, 11.62], [8.23, 1.185, 11.462], [10.156, 4.099, 9.845], [4.936, 7.294, 7.083], [3.395, 2.819, 13.329], [2.908, 5.179, 11.663], [6.409, 2.52, 7.89], [6.594, 1.3, 8.951], [6.242, 6.45, 7.53], [2.207, 4.29, 10.424], [8.523, 5.543, 8.51], [9.566, 8.866, 11.483], [10.264, 0.127, 6.331], [7.952, 1.189, 9.809], [1.838, 6.328, 12.123], [3.115, 8.432, 13.095], [3.898, 2.394, 14.772], [6.844, 5.932, 12.543], [9.132, 2.937, 5.994], [0.816, 5.0, 5.918], [6.099, 10.469, 8.141], [3.116, 8.643, 10.633], [6.217, 2.586, 6.265], [9.75, 4.507, 8.383], [1.178, 7.417, 14.478], [9.269, 3.171, 7.598], [0.504, 5.069, 7.516], [4.152, 6.164, 6.206], [0.719, 6.55, 5.354], [5.532, 8.152, 11.889], [3.755, 4.588, 6.437], [3.371, 4.491, 13.021], [2.544, 9.824, 8.512], [3.454, 4.271, 8.001], [8.916, 8.742, 18.949], [7.463, 6.754, 8.523], [4.632, 2.507, 12.254], [6.796, 0.903, 12.183], [3.888, 0.28, 6.517], [4.923, 3.544, 5.938], [2.763, 8.218, 9.141], [9.679, 10.195, 7.793], [9.693, 0.464, 20.481], [3.29, 1.544, 22.212], [0.565, 1.536, 22.407], [4.695, 6.786, 22.702], [3.323, -0.212, 24.163], [8.574, -0.212, 24.164], [10.49, 1.812, 19.224], [2.102, 6.368, 19.524], [0.558, 5.033, 22.411], [8.568, 3.287, 24.178], [1.785, 0.932, 19.508], [2.467, 9.268, 15.96], [4.206, -0.338, 20.495], [9.509, 3.438, 17.876], [9.941, 3.283, 22.702], [3.318, 3.285, 24.173], [0.884, -0.219, 24.222], [4.434, 4.958, 18.379], [3.282, 5.03, 22.215], [9.919, 3.31, 20.494], [8.532, 5.031, 22.217], [8.736, 4.955, 19.912], [8.541, 1.547, 22.217], [0.565, 8.531, 22.403], [6.873, -0.494, 20.304], [4.648, 6.736, 20.593], [2.032, 1.536, 23.795], [8.571, 6.784, 24.168], [2.263, 3.337, 19.279], [6.13, 6.791, 24.232], [7.02, 6.796, 16.963], [7.694, 8.146, 20.324], [10.662, 9.596, 17.523], [9.738, 5.887, 18.253], [4.694, 3.287, 22.702], [7.283, 1.539, 23.799], [5.811, 8.535, 22.41], [4.603, 3.37, 20.631], [3.838, 0.779, 17.906], [7.104, 5.249, 18.363], [7.204, 6.26, 20.582], [7.262, 3.496, 20.181], [8.396, 8.064, 16.432], [0.88, 6.784, 24.227], [5.682, 4.999, 20.014], [6.134, -0.213, 24.225], [9.946, 6.782, 22.699], [6.127, 3.287, 24.231], [8.609, -0.612, 17.198], [4.7, -0.211, 22.698], [3.319, 6.784, 24.17], [7.278, 5.036, 23.802], [5.816, 1.54, 22.409], [7.644, 1.406, 20.296], [5.808, 5.039, 22.416], [3.268, 8.127, 20.15], [3.289, 8.534, 22.214], [10.632, 7.722, 18.763], [2.098, -0.396, 17.952], [5.766, 1.494, 19.274], [2.031, 8.531, 23.794], [5.798, 5.287, 15.83], [8.541, 8.534, 22.215], [3.686, 1.702, 19.893], [0.877, 3.283, 24.228], [9.951, -0.217, 22.697], [7.281, 8.536, 23.796], [8.985, 2.454, 11.981], [5.786, 7.847, 15.459], [2.027, 5.031, 23.799], [3.79, 8.769, 18.336], [5.482, -0.504, 18.664], [1.509, 8.882, 19.606], [4.901, 6.399, 14.66], [9.701, 6.843, 20.531], [10.803, 1.418, 15.319], [10.076, 4.767, 16.674], [4.636, -0.01, 15.229], [8.445, 5.234, 15.876], [9.114, 0.661, 15.653], [10.126, 3.161, 15.08], [2.562, 4.935, 18.355], [0.791, 2.047, 10.621], [6.579, -0.071, 17.013], [9.02, 4.716, 13.014], [6.797, 2.909, 17.108], [0.986, 1.529, 17.087], [8.535, 1.212, 18.472], [8.288, 8.007, 11.944], [3.329, 6.659, 15.754], [1.196, 7.195, 17.086], [6.442, 8.028, 18.523]]}, "run_times": ["melt and quench of 2 cells with the learned potential PET-MAD, 64 runs (164 atoms): 2,436 to 5,922 s each on 4 vCPUs (AMD EPYC, Intel Xeon).", "r²SCAN relaxation, 127 runs (164 atoms): 134 to 1,048 s each on 16 vCPUs (AMD EPYC, Intel Xeon).", "HSE06 single point, 4 runs (164 atoms): 400 to 877 s each on 16 vCPUs (AMD EPYC, Intel Xeon)."]}